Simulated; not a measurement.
{"formula": "Cs2NaAu3(CN)6", "space_group": "P6_3/mmc", "property": "electronic permittivity and Born charges", "method": {"name": "HSE06 perturbation theory, with the ions held, on the structure from r²SCAN", "program": "dft", "known_error": "In our tests of HSE06 on 19 crystals without moments, the electronic permittivity was typically 2% from the measured one, and at worst 35% too low."}, "notes": ["The indices and the reflectance, at normal incidence, hold well below the gap and above the vibrations, and the polarisability is by Clausius and Mossotti's relation. A single permittivity is a mean over directions, and the single index and the reflectance follow from the mean electronic permittivity. The principal indices are listed lowest first, and the birefringence is their spread.", "Tensors have x along a and y in the plane of a and b, and a Born tensor is that of the atom at its site's listed position, with a row for each direction of the field.", "The structure's stability wasn't tested in HSE06.", "The values leave out spin–orbit coupling.", "The remaining notes are on the crystal's structure and ground state.", "The gap in r²SCAN is typically 20 to 30% too narrow, by our tests.", "With spin–orbit coupling a gap in r²SCAN is usually too narrow, so it needn't be nearer the real one than the gap without."], "caution": "Some of these results are doubtful; see the notes after them.", "structure": {"cell": {"a": 6.981, "c": 18.354}, "sites": [["Cs", "4f", "1/3", "2/3", 0.0594], ["Na", "2a", 0, 0, 0], ["Au", "6h", 0.8288, 0.6576, 0.25], ["C", "12k", 0.1685, 0.337, 0.6424], ["N", "12k", 0.1644, 0.3288, 0.5792]], "relaxed_in": "r²SCAN", "starting_structure": "a calculated one from the Materials Project"}, "values": {"electronic_permittivity": 2.92, "refractive_index": 1.71, "principal_refractive_indices": [1.676, 1.676, 1.775], "birefringence": 0.099, "reflectance_below_the_gap": 0.069, "electronic_polarisability_Å3_per_formula_unit": 36.1, "electronic_permittivity_tensor": [[2.81, 0, 0], [0, 2.81, 0], [0, 0, 3.15]], "born_charges_e": [{"site": "Cs", "mean": 1.39, "tensor": [[1.33, 0, 0], [0, 1.33, 0], [0, 0, 1.5]]}, {"site": "Na", "mean": 1.3, "tensor": [[1.09, 0, 0], [0, 1.09, 0], [0, 0, 1.71]]}, {"site": "Au", "mean": 0.23, "tensor": [[0.24, 0, 0], [0, 0.71, 0], [0, 0, -0.27]]}, {"site": "C", "mean": 0.06, "tensor": [[-0.25, 0, 0], [0, -0.33, 0.07], [0, 0.02, 0.76]]}, {"site": "N", "mean": -0.85, "tensor": [[-0.6, 0, 0], [0, -0.55, -0.05], [0, -0.01, -1.42]]}]}, "ground_state": {"method": "r²SCAN", "program": "dft", "energy_above_hull_meV_per_atom": 104, "magnetic_order": "none"}, "notes_on_the_results": {"notes": ["Those differ slightly, which adds to the error of any difference between the runs, and can by itself fail a check.", "The field's k-mesh was a little too coarse. So HSE06's response is corrected by two thirds of the change that r²SCAN shows from that mesh to a converged one, since HSE06's electronic permittivity changed by about that share in our tests. Uncorrected, the mean electronic permittivity is 2.89.", "The remaining notes are on the crystal's structure and ground state.", "The ground state's band edges weren't searched for again with spin–orbit coupling, so its gap with that may be too wide."]}, "run_times": {"this_property": ["HSE06 single point (36 atoms, 9 k-points): 42 s on 16 vCPUs (Intel Xeon).", "HSE06 DFPT permittivity and Born charges with their ground state (36 atoms, 9 k-points): 12 min on 32 vCPUs (Intel Xeon).", "r²SCAN DFPT permittivity and Born charges with their ground state (36 atoms, 9 k-points): 2.6 min on 16 vCPUs (Intel Xeon).", "r²SCAN DFPT permittivity and Born charges with their ground state (36 atoms, 32 k-points, further k-points of its own for the field's response): 89 s on 16 vCPUs (AMD EPYC).", "Together these used 7.7 vCPU-hours."]}}